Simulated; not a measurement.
{"formula": "Sr3In2Si2", "space_group": "Immm", "property": "Bader charges", "method": {"name": "r²SCAN, with Bader's analysis of the density", "program": "our DFT code", "known_error": "In our tests on over 100 crystals, our DFT code's and VASP's mean charges of an element differed by 0.01 e in the median, and by about 0.3 e at most, in perchlorates, where our DFT code's match a calculation with all the electrons."}, "notes": ["A Bader charge is not an oxidation state: in a salt it's usually smaller, and in an alloy it also counts how the atoms share the space.", "Our own script averages the atoms' charges, and gives any maximum of the density on a bond between two like atoms of a non-metal or metalloid to those atoms.", "Electrons between the atoms, as in an electride, count as an atom's unless the density has a maximum there."], "values": {"mean_charges_e": {"Sr": 1.35, "In": -0.58, "Si": -1.45}, "mean_basin_volumes_Å3": {"Sr": 22.1, "In": 32.5, "Si": 40.0}}, "structure": {"cell": {"a": 4.343, "b": 4.875, "c": 19.949}, "sites": [["Sr", "2a", 0, 0, 0], ["Sr", "4j", 0.5, 0, 0.1869], ["In", "4i", 0, 0, 0.4301], ["Si", "4j", 0.5, 0, 0.3535]], "relaxed_in": "r²SCAN", "starting_structure": "a calculated one from the Alexandria database"}, "ground_state": {"method": "r²SCAN", "program": "our DFT code", "energy_above_hull_meV_per_atom": 67, "magnetic_order": "none"}, "run_times": {"this_property": ["Our DFT code, r²SCAN single point with Bader charges (7 atoms, 480 k-points): 35 s on 4 vCPUs (Intel Xeon)."]}}